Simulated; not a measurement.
{"formula": "KSr2AcSe4", "space_group": "P2/m", "property": "band gap", "method": {"name": "HSE06, without phonons or spin–orbit coupling, but for the values that name the coupling", "program": "dft", "known_error": "In our tests on 150 semiconductors to which it gave 1 to 4 eV, HSE06 missed the measured gap by 0.3 eV on average, and was up to about 1 eV too narrow in ionic ones."}, "notes": ["The change that spin–orbit coupling makes to the gap is from HSE06 made self-consistent with it.", "In our tests on 16 gaps under 4 eV, HSE06 with the coupling was 0.2 eV narrower than measured on average, and it can be 1 eV narrower in an ionic crystal."], "values": {"band_gap_eV": 2.36, "gap_type": "direct", "valence_top_at": "Γ", "conduction_bottom_at": "Γ", "least_direct_gap_eV": 2.36, "band_gap_with_spin_orbit_eV": 2.25, "least_direct_gap_with_spin_orbit_eV": 2.25}, "structure": {"cell": {"a": 7.709, "b": 4.484, "c": 7.722, "beta": 108.71}, "sites": [["K", "1a", 0, 0, 0], ["Sr", "1e", 0.5, 0.5, 0], ["Sr", "1g", 0.5, 0, 0.5], ["Ac", "1f", 0, 0.5, 0.5], ["Se", "2m", 0.2511, 0, 0.743], ["Se", "2n", 0.2599, 0.5, 0.2654]], "relaxed_in": "r²SCAN+rVV10", "starting_structure": "a calculated one from the Alexandria database"}, "ground_state": {"method": "r²SCAN+rVV10", "program": "dft", "energy_above_hull_meV_per_atom": 38, "band_gap_eV": 1.9, "band_gap_with_spin_orbit_eV": 1.8, "magnetic_order": "none"}, "run_times": {"this_property": ["HSE06 single point with band energies (8 atoms, 45 k-points, bands at 5 k-points): 29 s on 16 vCPUs (Intel Xeon).", "HSE06 single point (8 atoms, 18 k-points): 13 s on 16 vCPUs (Intel Xeon).", "HSE06+SOC single point (8 atoms, 18 k-points): 4.0 min on 32 vCPUs (Intel Xeon).", "Together these used 2.3 vCPU-hours."]}}